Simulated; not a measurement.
{"material": "amorphous Zr₅₄La₄₆ oxynitride with 11% N", "nominal_atomic_percent": {"La": 17.18, "N": 6.89, "O": 55.76, "Zr": 20.17}, "how_its_cells_were_made": "The learned potential PET-MAD-S 1.6 cooled 6 melts of about 100 atoms (starting temperature 4100 to 4300 K) at 89 to 95 K/ps, with its pressure corrected to DFT's, to 45% of their starting temperature, and then to 300 K in a few ps. VASP, in r²SCAN+rVV10 without spin, then relaxed each glass's atoms and volume at 0 K. Springs kept the hot anions from pairing. So fast a quench leaves more disorder than a real glass has, and the composition may really crystallise or unmix.", "cells": 6, "density": {"method": "The volume that VASP's r²SCAN+rVV10 gave after the learned potential's quench.", "known_error": "It was 4% from the measured density (root mean square) in 45 oxide glasses and dense films.", "g_per_cm3": 5.87}, "thermal_conductivity": {"method": "Calculated by the harmonic theory of Allen and Feldman, in r²SCAN+rVV10 without spin, by our plane-wave PAW DFT code. That relaxed each cell's atoms again at its volume, to 0.003 eV/Å, and found its force constants by perturbation theory, at 500 eV and Γ. They were interpolated to 4×4×4 wavevectors, with the long-ranged forces of the Born charges. A mode's diffusivity sums its couplings to the others by the heat flux, and we gave that sum's delta function a Gaussian's standard deviation of 0.94 to 0.98 meV, which is four spacings of the lower half of the modes. The modes have Bose–Einstein statistics, and the structure is frozen at every temperature. Anharmonicity, the long free paths of sound waves, any electrons' heat and a film's interfaces are left out.", "known_error": "It usually reads low, and it failed its check on films. For about 55 bulk oxide glasses at room temperature, it gave a median 0.8 of the measured value, and 0.65 to 1.1 for eight in ten. About a quarter of those were measured as diffusivities, which we multiplied by our own heat capacities. For 19 oxide and nitride films the median was 0.8 too, but that range was 0.5 to 1.6, and it predicted the changes between one laboratory's films no better than assuming none. In–Zn and In–Ga–Zn oxides read 0.45 to 0.75, and no oxide of Hf or Zr could be checked. Other temperatures are nearly unchecked, and the cold values can be much lower still, as Si₃N₄'s was at 100 K.", "numerical_tests": "In tests on three to fourteen oxide cells each, other k-points, a higher cutoff or HSE06 moved the value at 300 K by under 2%. Twice the atoms moved Al₂O₃'s by 2%, and SiO₂'s by −1 ± 8%. VASP's force constants, with our own sum, agreed within 3% in two cells.", "cautions": ["Some of these results are doubtful; see the notes after them."], "at_300_k_w_per_m_k": 0.812, "its_standard_error_over_the_cells": 0.02, "by_cell_at_300_k_w_per_m_k": {"1": 0.839, "2": 0.73, "3": 0.849, "4": 0.828, "5": 0.831, "6": 0.795}, "thermal_diffusivity_at_300_k_mm2_per_s": 0.36, "by_temperature_w_per_m_k": {"100 K": 0.424, "150 K": 0.58, "200 K": 0.689, "250 K": 0.762, "300 K": 0.812, "400 K": 0.872, "500 K": 0.904, "600 K": 0.922}, "notes_on_the_results": {"cautions": ["In cell 6, some interpolated modes away from Γ are imaginary, and are left out."]}}, "minimum_thermal_conductivity": {"method": "Cahill and Pohl's formula, for comparison, with the speeds of sound from Voigt's averages of VASP's r²SCAN+rVV10 elastic constants. For those a learned potential proposed how the ions follow a strain.", "known_error": "For about 75 oxides and nitrides, the value at 300 K was a median 1.0 times the measured one, and 0.7 to 1.6 for eight in ten. Such cells' Young's moduli average about a fifth under the measured ones, so the speeds are probably a tenth low.", "longitudinal_and_transverse_speeds_km_per_s": [5.01, 2.57], "at_300_k_w_per_m_k": 0.85, "at_high_temperature_w_per_m_k": 0.94}, "thermodynamics": {"method": "Our harmonic sums over the same r²SCAN+rVV10 modes of our DFT code, at constant volume.", "known_error": "They weren't checked against measurements. They leave out anharmonicity, expansion, the glass transition and the configurational entropy.", "heat_capacity_j_per_g_k": {"100 K": 0.173, "150 K": 0.255, "200 K": 0.314, "250 K": 0.355, "300 K": 0.384, "400 K": 0.419, "500 K": 0.438, "600 K": 0.449}, "vibrational_entropy_at_300_k_j_per_k_and_mole_of_atoms": 22.5, "zero_point_energy_mev_per_atom": 59.1}, "vibrations": {"method": "Our sums over the same harmonic r²SCAN+rVV10 modes and Allen–Feldman diffusivities of our DFT code, with the cells pooled. A participation ratio is 1 where all atoms share a mode's energy equally.", "known_error": "They weren't checked against measurements. In four cells of various glasses, VASP's wavenumbers agreed within about 5 cm⁻¹ (root mean square). So small a cell describes the lowest band poorly, and overstates a localised mode's participation ratio.", "columns": ["per cent of the modes", "their mean diffusivity in mm²/s", "per cent of the conductivity at 300 K", "their mean participation ratio at Γ", "per cent of the infrared intensity at Γ, by the Born charges of every cell"], "by_wavenumber_per_cm": {"0 to 50": [2.3, 0.766, 6.1, 0.16, 0.3], "50 to 100": [8.7, 0.505, 15.1, 0.23, 1.4], "100 to 150": [11.2, 0.433, 16.3, 0.3, 3.1], "150 to 200": [9.9, 0.361, 11.6, 0.38, 6.0], "200 to 250": [9.7, 0.297, 9.1, 0.4, 9.4], "250 to 300": [9.4, 0.297, 8.4, 0.4, 14.0], "300 to 350": [9.1, 0.311, 8.0, 0.37, 17.7], "350 to 400": [7.5, 0.322, 6.5, 0.35, 13.8], "400 to 450": [7.3, 0.316, 5.7, 0.33, 10.4], "450 to 500": [6.5, 0.303, 4.5, 0.32, 8.7], "500 to 550": [5.7, 0.313, 3.7, 0.3, 6.6], "550 to 600": [3.9, 0.311, 2.3, 0.28, 3.9], "600 to 650": [2.6, 0.279, 1.2, 0.25, 1.6], "650 to 700": [2.8, 0.231, 1.0, 0.22, 1.3], "700 to 750": [2.3, 0.118, 0.4, 0.11, 1.1], "750 to 800": [1.0, 0.053, 0.1, 0.05, 0.6], "800 to 850": [0.1, 0.063, 0.0, 0.02, 0.1]}}, "dielectric_response": {"method": "Perturbation theory in r²SCAN+rVV10 by our DFT code, on a shifted 2×2×2 mesh, with the ions' part from the harmonic modes at Γ. One soft mode can dominate that part in a cell, so these are medians over every cell.", "known_error": "These weren't themselves checked against measurements. In 356 oxide cells both constants were a median 2% above those of a method in VASP, whose static constant erred by about 25% against measured oxides. That one was 1.6 to 1.8 times too high for five of nine films with much La or Zr, and only 0.4 to 0.6 of the four highest measured constants, those of Nb₂O₅, SrTa₂O₆, LaLuO₃ and a bismuth borate.", "electronic_dielectric_constant": 4.8, "static_dielectric_constant": 27.2, "mean_born_charges_e": {"La": 4.24, "N": -3.24, "O": -2.66, "Zr": 4.85}}, "run_times": ["r²SCAN+rVV10 relaxation, perturbation theory with a field and Allen–Feldman sums in our DFT code, 6 runs (99 to 102 atoms): 583 to 849 s each on 16 vCPUs (AMD EPYC)."]}